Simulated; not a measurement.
{"series": "AlI2*, on the clean faces of conductors", "what_changes": "the face", "about": "These values are gathered from the members' own records, and the series may have further members that aren't given here. A pair of members is compared in the methods that have both. The methods disagree on it if two put it in opposite orders, each by more than any stated margin, and it's otherwise too close to tell if one is within that margin. Signs are counted likewise. A percentage is null where the mean size is within the margin. Agreement between methods doesn't show that they're right.", "quantities": [{"quantity": "the energy of Al(solid) + 2 HI(g) → AlI2* + H2(g), in eV", "methods_and_checks": ["Plane-wave PAW DFT. rev-vdW-DF2 made the structures and vibrations, from starts that learned potentials proposed, and r²SCAN+rVV10, optB88-vdW and RPBE are single points on those structures. optB88-vdW is close kin to rev-vdW-DF2, so their agreement shows little, and RPBE has no dispersion, so it binds large fragments too weakly. A star marks what is adsorbed. Each fragment is alone in its cell on a clean face, where a film that grows is crowded and rough. Energies are electronic, with no zero-point energy unless they say so. Against 9 binding energies of H, O and small molecules on Ru, Rh and Ir, derived from measurements, the mean absolute error was 0.33 eV (29% of the mean size) in rev-vdW-DF2, 0.49 (43%) in r²SCAN+rVV10, 0.33 (29%) in optB88-vdW and 0.29 (25%) in RPBE. In rev-vdW-DF2, all of them were too strong. RPBE's error is mostly that of NH₃ and two alkanes, which it binds too weakly or not at all. In rev-vdW-DF2, 7 differences between them of over 0.2 eV (0.61 on average) were 25% off, and 100% had the right sign. So rev-vdW-DF2 missed our pass mark (0.2 eV and 25%, with differences under 50% off and 85% right in sign). Trends between faces are barely tested. No measured case had a halogen, a precursor or a large ligand, or was on Mo or a compound. In all 26 whole reactions that were checked against tabulated enthalpies (of metal halides, carbonyls and RuO₄), all four methods put the way from the gaseous precursor to the film too far uphill, by a mean 1.6 to 1.9 eV a molecule (47% to 57% of the mean size). Their spread doesn't show this error, and how it's shared among the steps is unknown."], "members": [{"member": "Al₃Sc(111)", "rev-vdW-DF2": -3.38, "r²SCAN+rVV10": -3.46, "optB88-vdW": -3.57, "RPBE": -2.56}, {"member": "Al₃Ta(110)", "rev-vdW-DF2": -3.35, "r²SCAN+rVV10": -3.49, "optB88-vdW": -3.48, "RPBE": -2.66}, {"member": "Al₃Ti(110)", "rev-vdW-DF2": -3.59, "r²SCAN+rVV10": -3.72, "optB88-vdW": -3.73, "RPBE": -2.91}, {"member": "CoAl(110)", "note": "It is 0.52 eV higher in rev-vdW-DF2 in the lowest pose found with no bond past the usual limit. In DFT 2 of its 8 starts didn't stay whole, and the lowest of those became AlI* + I*, so this minimum may be a high and short-lived one, whose energy is no guide to how strongly the face binds it.", "rev-vdW-DF2": -4.6, "r²SCAN+rVV10": -4.96, "optB88-vdW": -4.67, "RPBE": -3.71}, {"member": "Cu(111)", "rev-vdW-DF2": -3.33, "r²SCAN+rVV10": -3.71, "optB88-vdW": -3.5, "RPBE": -2.47}, {"member": "D0₂₃-ZrAl₃(110)", "note": "In DFT 1 of its 5 starts didn't stay whole, and the lowest of those became AlI* + I*, so this minimum may be a high and short-lived one, whose energy is no guide to how strongly the face binds it.", "rev-vdW-DF2": -3.58, "r²SCAN+rVV10": -3.69, "optB88-vdW": -3.7, "RPBE": -2.92}, {"member": "IrAl(110)", "note": "In DFT 1 of its 6 starts didn't stay whole, and the lowest of those became AlI* + I*, so this minimum may be a high and short-lived one, whose energy is no guide to how strongly the face binds it.", "rev-vdW-DF2": -4.2, "r²SCAN+rVV10": -4.52, "optB88-vdW": -4.34, "RPBE": -3.41}, {"member": "Mo(111)", "note": "In DFT 1 of its 3 starts didn't stay whole, and the lowest of those became AlI* + I*, so this minimum may be a high and short-lived one, whose energy is no guide to how strongly the face binds it.", "rev-vdW-DF2": -5.32, "r²SCAN+rVV10": -5.73, "optB88-vdW": -5.43, "RPBE": -4.47}, {"member": "Mo(321)", "note": "In DFT 4 of its 5 starts didn't stay whole, and the lowest of those became AlI* + I*, so this minimum may be a high and short-lived one, whose energy is no guide to how strongly the face binds it.", "rev-vdW-DF2": -4.51, "r²SCAN+rVV10": -4.84, "optB88-vdW": -4.64, "RPBE": -3.71}, {"member": "NiAl(100)", "note": "In DFT 2 of its 5 starts didn't stay whole, and the lowest of those became AlI* + I*, so this minimum may be a high and short-lived one, whose energy is no guide to how strongly the face binds it.", "rev-vdW-DF2": -3.94, "r²SCAN+rVV10": -3.98, "optB88-vdW": -4.15, "RPBE": -3.06}, {"member": "NiAl(110)", "note": "In DFT 2 of its 5 starts didn't stay whole, and the lowest of those became AlI* + I*, so this minimum may be a high and short-lived one, whose energy is no guide to how strongly the face binds it.", "rev-vdW-DF2": -3.43, "r²SCAN+rVV10": -3.66, "optB88-vdW": -3.6, "RPBE": -2.68}, {"member": "Ni₂Al₃(10-11)", "note": "In DFT 1 of its 5 starts didn't stay whole, and the lowest of those became AlI* + I*, so this minimum may be a high and short-lived one, whose energy is no guide to how strongly the face binds it.", "rev-vdW-DF2": -3.5, "r²SCAN+rVV10": -3.53, "optB88-vdW": -3.76, "RPBE": -2.97}, {"member": "RhAl(110)", "note": "It has a pose 0.26 eV lower in rev-vdW-DF2 that counts as broken, though its Al–I distance is only 3.53 Å, so its energy depends on where a bond is taken to end. In DFT 2 of its 4 starts didn't stay whole, and the lowest of those became AlI* + I*, so this minimum may be a high and short-lived one, whose energy is no guide to how strongly the face binds it.", "rev-vdW-DF2": -4.06, "r²SCAN+rVV10": -4.31, "optB88-vdW": -4.2, "RPBE": -3.27}, {"member": "RuAl(100)", "rev-vdW-DF2": -3.31, "r²SCAN+rVV10": -3.15, "optB88-vdW": -3.55, "RPBE": -2.59}, {"member": "γ-TiAl(110)", "rev-vdW-DF2": -3.61, "r²SCAN+rVV10": -3.8, "optB88-vdW": -3.76, "RPBE": -2.98}, {"member": "η₂-CuAl(001)", "note": "In DFT 1 of its 5 starts didn't stay whole, and the lowest of those became AlI* + I*, so this minimum may be a high and short-lived one, whose energy is no guide to how strongly the face binds it.", "rev-vdW-DF2": -3.4, "r²SCAN+rVV10": -3.5, "optB88-vdW": -3.62, "RPBE": -2.59}, {"member": "θ-CuAl₂(001)", "rev-vdW-DF2": -3.3, "r²SCAN+rVV10": -3.35, "optB88-vdW": -3.58, "RPBE": -2.63}, {"member": "θ-CuAl₂(101)", "rev-vdW-DF2": -3.02, "r²SCAN+rVV10": -3.22, "optB88-vdW": -3.22, "RPBE": -2.39}], "agreement": {"margin": 0.05, "all methods but RPBE": {"on_each_member's_sign": {"agree": 18, "disagree": 0}, "on_each_pair's_order": {"agree": 118, "disagree": 9, "too_close_to_tell": 26}}, "all methods": {"on_each_member's_sign": {"agree": 18, "disagree": 0}, "on_each_pair's_order": {"agree": 116, "disagree": 15, "too_close_to_tell": 22}}, "r²SCAN+rVV10 against rev-vdW-DF2": {"on_each_member's_sign": {"agree": 18, "disagree": 0}, "on_each_pair's_order": {"agree": 128, "disagree": 4, "too_close_to_tell": 21}, "mean_difference": -0.177, "mean_absolute_difference_as_percent_of_the_mean_size": 5.2, "mean_absolute_difference_in_changes_between_members_as_percent_of_their_mean_size": 27.4}, "optB88-vdW against rev-vdW-DF2": {"on_each_member's_sign": {"agree": 18, "disagree": 0}, "on_each_pair's_order": {"agree": 128, "disagree": 1, "too_close_to_tell": 24}, "mean_difference": -0.171, "mean_absolute_difference_as_percent_of_the_mean_size": 4.6, "mean_absolute_difference_in_changes_between_members_as_percent_of_their_mean_size": 10.3}, "RPBE against rev-vdW-DF2": {"on_each_member's_sign": {"agree": 18, "disagree": 0}, "on_each_pair's_order": {"agree": 128, "disagree": 2, "too_close_to_tell": 23}, "mean_difference": 0.747, "mean_absolute_difference_as_percent_of_the_mean_size": 19.9, "mean_absolute_difference_in_changes_between_members_as_percent_of_their_mean_size": 18.8}}}]}